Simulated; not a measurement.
{"formula": "Sr8Fe2Ru2O13", "space_group": "C2/m", "property": "altermagnetism and spin splitting", "method": {"name": "r²SCAN+U (U = 2.5 eV on Fe)", "program": "dft", "known_error": "Its classing of a given order agreed with a second analysis for all 137 antiferromagnets in our tests, so it is as sure as the calculated order and structure."}, "notes": ["In the calculated order, spins are opposed in all of the Fe–Fe pairs at 3.69 Å and in all of the Fe–Ru pairs at 3.69 Å. The real crystal's pattern can be another.", "The remaining notes are on the crystal's structure and ground state.", "r²SCAN+U can choose the wrong magnetic order, or give one to a crystal that really has none."], "caution": "The crystal's structure or ground state is in some doubt; see the notes after the results.", "structure": {"cell": {"a": 11.691, "b": 12.908, "c": 5.385, "beta": 114.85}, "sites": [["Sr", "8j", 0.1229, 0.347, 0.8687], ["Sr", "8j", 0.1262, 0.1456, 0.3725], ["Fe", "4i", 0.1243, 0, 0.8734], ["Ru", "4i", 0.3766, 0, 0.6308], ["O", "2a", 0, 0, 0], ["O", "2b", 0, 0.5, 0], ["O", "2c", 0, 0, 0.5], ["O", "4i", 0.2669, 0, 0.2491], ["O", "8j", 0.1235, 0.337, 0.3702], ["O", "8j", 0.1369, 0.1556, 0.8636]], "relaxed_in": "r²SCAN+U (U = 2.5 eV on Fe)", "starting_structure": "a calculated one from the Alexandria database"}, "values": {"is_altermagnet": false, "largest_spin_moment_within_a_sphere_μB": 3.69}, "ground_state": {"method": "r²SCAN+U", "program": "dft", "energy_above_hull_meV_per_atom": 73, "magnetic_order": "antiferromagnetic"}, "notes_on_the_results": {"notes": ["It isn't an altermagnet, since an inversion takes one spin's atoms to the other's, which makes the two spins' bands the same at every k-point. None of the orders that were searched is one.", "The remaining notes are on the crystal's structure and ground state.", "Against the structure on which the magnetic orders were first compared, the lowest one's relaxation strains the crystal by up to 2.1% and shifts atoms by up to 0.06 Å.", "The crystal has moments on Ru, which has no U, and in our tests on such compounds the gap in r²SCAN+U was typically a third of HSE06's.", "The ground state leaves out spin–orbit coupling, which is strong on Ru, and can change or remove the moments, and with them the order and any gap."]}}